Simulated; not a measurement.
{"formula": "YMg2Rh", "space_group": "Cmcm", "property": "relaxed structure and formation energy", "method": {"name": "r²SCAN", "program": "dft", "known_error": "On alloys and other crystals with few anions or none in our tests, it missed measured formation enthalpies by 0.05 eV per atom and volumes by 1.5% on average. Its competing phases and elements may have used any of our builds. Put on one zero, their energies agreed within 0.13 meV per atom in nine of ten, but about one magnetic run in fifty ended in another state."}, "notes": ["A learned potential took the relaxation's first steps, and DFT finished it. No distortion of lower symmetry was looked for, except any that an order of spins or orbitals brings, so the crystal may be unstable against one.", "The hull is built from a list of measured and predicted phases of these elements, in the same method. Most of those were relaxed by a learned potential and then loosely by DFT, which in a few left the potential's cell as it was.", "In our tests the cohesive energies of 22 transition metals missed by 0.4 eV per atom on average, and a compound carries its elements' errors in proportion.", "The states at the Fermi level are averaged over about 0.1 eV.", "The formation energy is relative to hcp Y (ferromagnetic in r²SCAN, unlike the real metal; the moments lower that metal by about 40 meV per Y atom), hcp Mg and fcc Rh.", "Our list of phases has no other structure of this formula, so none was compared."], "structure": {"cell": {"a": 4.085, "b": 9.999, "c": 8.377}, "sites": [["Y", "4c", 0, 0.0628, 0.25], ["Mg", "8f", 0, 0.3464, 0.0564], ["Rh", "4c", 0, 0.766, 0.25]], "relaxed_in": "r²SCAN", "before_relaxation": {"source": "a calculated one from the Alexandria database", "space_group": "Cmcm", "cell": {"a": 4.108, "b": 10.03, "c": 8.396}, "sites": [["Y", "4c", 0, 0.0634, 0.25], ["Mg", "8f", 0, 0.3479, 0.0559], ["Rh", "4c", 0, 0.7667, 0.25]]}}, "values": {"formation_energy_eV_per_atom": -0.479, "energy_above_hull_meV_per_atom": 22, "cohesive_energy_eV_per_atom": 3.72, "band_gap_eV": 0.0, "states_at_fermi_level_per_eV_per_atom": 0.57, "unenhanced_sommerfeld_coefficient_mJ_per_K2_per_mol_of_atoms": 1.35, "density_g_per_cm3": 4.67, "volume_Å3_per_atom": 21.38, "magnetic_order": "none", "dimensions_of_bonding": 3, "is_polar": false, "nearest_neighbours_Å": {"Mg–Rh": 2.73, "Y–Rh": 2.88}, "neighbours": {"Y": "3 Rh (2 at 2.88 and 1 at 2.97 Å) and 10 Mg (2 at 3.27, 4 at 3.39 and 4 at 3.40 Å)", "Mg": "3 Rh (2 at 2.73 and 1 at 2.80 Å), 4 Mg (2 at 2.96, 1 at 3.21 and 1 at 3.24 Å) and 5 Y (1 at 3.27, 2 at 3.39 and 2 at 3.40 Å)", "Rh": "6 Mg (4 at 2.73 and 2 at 2.80 Å) and 3 Y (2 at 2.88 and 1 at 2.97 Å)"}, "lowest_mixture_of_other_formulas": [{"formula": "YMgRh", "space_group": "Pnma", "share_of_atoms": 0.657, "formation_energy_eV_per_atom": -0.664, "structure_is_by_analogy": true}, {"formula": "Mg44Rh7", "space_group": "F-43m", "share_of_atoms": 0.188, "formation_energy_eV_per_atom": -0.228, "structure_is_from": "the Materials Project"}, {"formula": "Y6Mg23Rh", "space_group": "Fm-3m", "share_of_atoms": 0.155, "formation_energy_eV_per_atom": -0.142, "structure_is_by_analogy": true}], "energy_above_that_mixture_meV_per_atom": 22}, "notes_on_the_results": {"notes": ["No lower state came from starting with parallel or opposed spins."]}, "run_times": {"relaxation_and_ground_state": ["The learned potential PET-MAD, first guess at the structure, which DFT may not use (8 atoms): 14 s on 4 vCPUs (AMD EPYC).", "r²SCAN single point, 8 runs (8 atoms): from 9 s (72 k-points, spin-polarised) to 18 s (240 k-points, spin-polarised, light settings) on 4 vCPUs (AMD EPYC), summing to 1.8 min.", "r²SCAN single point, 4 runs (16 atoms, spin-polarised, light settings): from 11 s (120 k-points) to 17 s (150 k-points) on 16 vCPUs (AMD EPYC), summing to 56 s.", "r²SCAN relaxation (8 atoms, 240 k-points, 6 steps): 10 s on 16 vCPUs (AMD EPYC).", "r²SCAN single point with band energies (8 atoms, 240 k-points, bands at 242 k-points): 7 s on 16 vCPUs (AMD EPYC).", "Together these used 28 vCPU-minutes."]}}